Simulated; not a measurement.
{"material": "Cu(111) on HfO₂(210) (polar orthorhombic hafnia structure)", "family": "metal films on oxides and halides", "design": {"metal": "Cu(111)", "substrate": "o-HfO2(210)"}, "interface": "Cu(111) on HfO₂(210) (polar orthorhombic hafnia structure)", "metal_structure": "fcc", "model": "A clean film on a clean face, at 0 K. It is strained to a common cell with at least six of its atoms to a layer, and never to a smaller one or a multiple of that, even where the two lattices match, so it usually meets the face at many different sites. The work of adhesion is the work to part them, or twice the metal's surface energy if that is less. The contact angle follows from it by the Young–Dupré equation.", "method": "r²SCAN+rVV10 with PAW at 450 eV, in the DFT code. The learned potential PET-MAD searched for the face's reconstruction and the film's placing, and DFT relaxed the lowest that it found, with the ceramic's lower half held and the film's outer layers rigid. There is no dipole correction. Each material's crystal and surface energy, and an insulator's band edges, were calculated once beforehand, and aren't among this design's timed runs.", "check_against_measurements": {"summary": "The work of adhesion was compared with published wetting, mostly read at second hand (Harding 1970, Ogino 1973, Li 1992, Gladkikh 2015, and others). Nearly all is of liquid drops, whose works were divided by 0.78, the median ratio of the liquids' measured tensions to the calculated surface energies. On 46 pairs, changes were 0.73 J/m² off, against 0.84 for predicting none, but changes of substrate alone were no better than predicting none, and Fe, Co and Ni on silica came out about 1 J/m² too low. So the least change is supported only for a change of metal. A single contact angle, fitted to all pairs, does better, at 0.60. Pairs that reacted in the laboratory were left out, though some are allowed here, such as Ti on MgO. The angle was not scored, and the height and the barrier are unchecked. Three pairs that were found later, on Y₂O₃ and BaTiO₃, were missed by 0.4 to 0.6 J/m², and leave those figures nearly as they are. Only 16 of the listed crystals were compared, so the rest are unchecked, as are films of Sb, Bi and compounds.", "properties": {"work of adhesion": {"bar": "missed, with an error in a change of 0.73 J/m² where at most 0.45 was allowed, and 73% of signs right where 80% were needed", "least_change_taken_as_resolved": "0.8 J/m²"}}, "failed": {"a work of adhesion's change between two substrates": "an error in a change of 0.68 J/m², against a bar of 0.45 and 0.60 for predicting no change"}}, "work_of_adhesion_J_per_m2": 1.12, "work_to_part_J_per_m2": 1.12, "work_to_part_before_sides_relax_J_per_m2": 1.41, "work_to_part_by_PET_MAD_J_per_m2": 0.86, "given_back_as_sides_relax_J_per_m2": {"film": 0.06, "ceramic": 0.23}, "contact_angle_degrees": 113, "metal_surface_energy_J_per_m2": 1.85, "ceramic_surface_energy_mean_of_both_faces_J_per_m2": 1.91, "first_layer_above_highest_ceramic_atom_angstrom": 1.82, "first_layer_to_nearest_ceramic_atom": {"Cu–O": {"least_angstrom": 1.93, "mean_angstrom": 2.67, "film_atoms": 20, "film_atoms_near_the_least": 6, "near_means_within_angstrom": 0.35}, "Cu–Hf": {"least_angstrom": 2.67, "mean_angstrom": 3.17, "film_atoms": 20, "film_atoms_near_the_least": 6, "near_means_within_angstrom": 0.35}}, "in_the_top_angstrom_of_a_cell_of_the_bare_face": "4 O and 2 Hf", "area_angstrom2": 114.2, "film_principal_strains": [0.038, 0.0018], "angle_as_laid_between_film_shortest_in_plane_bond_and_face_shortest_repeat_degrees": 0.0, "k_mesh": [5, 1, 1], "electron_barrier_with_HSE06_edges_eV": 2.65, "ceramic_HSE06_gap_on_its_mesh_eV": 6.14, "barrier_range_over_the_middle_atoms_eV": 0.77, "barrier_definition": "The bulk's HSE06 conduction edge, lined up on the electrostatic potential at the slab's middle atoms, less the slab's r²SCAN+rVV10 Fermi level. The range is the span of those atoms' line-ups. That span is between single sites of a thin, relaxed slab, and isn't the mean's error. In 173 test designs the innermost atoms alone moved the mean by at most about 0.25 eV.", "bulk_HSE06_and_r2SCAN_edges_seconds_on_16_CPUs": 103, "crystals": ["HfO₂ is indexed in Pca21, with a = 5.230 Å, b = 5.018 Å, c = 5.045 Å, as DFT relaxed it. It started from the Materials Project's entry mp-685097, which PET-MAD relaxed first."], "structure_relaxed_by_PET_MAD": {"cell_angstrom": [[0.0, 5.045, 0.0], [-22.634, 0.0, 0.0], [0.0, 0.0, 27.773]], "elements": ["O", "O", "Hf", "Hf", "Hf", "Hf", "O", "O", "O", "O", "O", "O", "O", "O", "O", "O", "O", "O", "Hf", "Hf", "Hf", "Hf", "O", "O", "O", "O", "Hf", "Hf", "Hf", "Hf", "O", "O", "O", "O", "O", "O", "O", "O", "O", "O", "O", "O", "Hf", "Hf", "Hf", "Hf", "O", "O", "O", "O", "Hf", "Hf", "Hf", "Hf", "O", "O", "O", "O", "O", "O", "O", "O", "O", "O", "O", "O", "Hf", "Hf", "Hf", "Hf", "O", "O", "O", "O", "Hf", "Hf", "Hf", "Hf", "O", "O", "O", "O", "O", "O", "O", "O", "O", "O", "O", "O", "Hf", "Hf", "Hf", "Hf", "O", "O", "Cu", "Cu", "Cu", "Cu", "Cu", "Cu", "Cu", "Cu", "Cu", "Cu", "Cu", "Cu", "Cu", "Cu", "Cu", "Cu", "Cu", "Cu", "Cu", "Cu", "Cu", "Cu", "Cu", "Cu", "Cu", "Cu", "Cu", "Cu", "Cu", "Cu", "Cu", "Cu", "Cu", "Cu", "Cu", "Cu", "Cu", "Cu", "Cu", "Cu", "Cu", "Cu", "Cu", "Cu", "Cu", "Cu", "Cu", "Cu", "Cu", "Cu", "Cu", "Cu", "Cu", "Cu", "Cu", "Cu", "Cu", "Cu", "Cu", "Cu", "Cu", "Cu", "Cu", "Cu", "Cu", "Cu", "Cu", "Cu", "Cu", "Cu", "Cu", "Cu", "Cu", "Cu", "Cu", "Cu", "Cu", "Cu", "Cu", "Cu"], "positions_angstrom": [[-1.118, 0.884, 5.508], [-12.435, 0.884, 5.508], [-11.105, 2.067, 6.302], [-22.422, 2.067, 6.302], [-5.376, 0.134, 6.146], [-16.693, 0.134, 6.146], [-6.917, 1.157, 5.5], [-18.234, 1.157, 5.5], [-3.79, 1.349, 6.277], [-15.107, 1.349, 6.277], [-3.675, 3.916, 6.505], [-14.992, 3.916, 6.505], [-9.489, 0.938, 6.467], [-20.806, 0.938, 6.467], [-9.478, 3.449, 6.583], [-20.796, 3.449, 6.583], [-6.132, 3.438, 6.861], [-17.449, 3.438, 6.861], [-7.842, 2.287, 6.874], [-19.159, 2.287, 6.874], [-2.191, 0.112, 7.008], [-13.508, 0.112, 7.008], [-0.951, 3.43, 7.223], [-12.268, 3.43, 7.223], [-5.636, 0.897, 7.959], [-16.953, 0.897, 7.959], [-4.301, 2.605, 7.928], [-15.618, 2.605, 7.928], [-9.731, 4.888, 8.193], [-21.048, 4.888, 8.193], [-0.27, 0.979, 8.012], [-11.587, 0.979, 8.012], [-8.145, 1.214, 8.583], [-19.462, 1.214, 8.583], [-8.065, 3.75, 8.79], [-19.382, 3.75, 8.79], [-2.804, 1.268, 8.686], [-14.121, 1.268, 8.686], [-2.764, 3.77, 8.994], [-14.081, 3.77, 8.994], [-10.512, 3.242, 9.258], [-21.829, 3.242, 9.258], [-1.077, 2.526, 9.221], [-12.394, 2.526, 9.221], [-6.578, 0.004, 9.523], [-17.895, 0.004, 9.523], [-5.469, 3.215, 9.529], [-16.786, 3.215, 9.529], [-9.991, 0.723, 10.253], [-21.298, 0.727, 10.26], [-8.833, 2.471, 10.278], [-20.147, 2.473, 10.28], [-2.968, 0.044, 10.554], [-14.278, 0.037, 10.563], [-4.854, 0.749, 10.543], [-16.164, 0.742, 10.551], [-1.31, 1.281, 10.845], [-12.633, 1.28, 10.856], [-1.219, 3.816, 11.108], [-12.546, 3.802, 11.113], [-7.319, 1.213, 11.042], [-18.632, 1.214, 11.047], [-7.233, 3.729, 11.222], [-18.545, 3.727, 11.236], [-3.756, 3.507, 11.787], [-15.054, 3.494, 11.833], [-5.591, 2.431, 11.571], [-16.908, 2.422, 11.579], [-11.038, 0.027, 11.877], [-22.356, 0.046, 11.884], [-9.725, 3.392, 11.899], [-21.047, 3.401, 11.897], [-3.089, 0.887, 12.606], [-14.402, 0.878, 12.63], [-1.876, 2.599, 12.69], [-13.188, 2.592, 12.727], [-7.487, 4.877, 12.867], [-18.804, 4.862, 12.893], [-9.247, 0.879, 12.944], [-20.557, 0.88, 12.973], [-5.875, 1.001, 13.171], [-17.179, 0.979, 13.174], [-5.875, 3.538, 13.322], [-17.174, 3.516, 13.338], [-0.366, 1.397, 13.261], [-11.695, 1.34, 13.281], [-0.296, 3.874, 13.607], [-11.626, 3.804, 13.568], [-8.413, 3.716, 14.36], [-19.694, 3.675, 14.376], [-10.038, 2.559, 13.759], [-21.348, 2.586, 13.754], [-4.295, 4.701, 13.639], [-15.608, 4.693, 13.65], [-2.938, 3.305, 14.233], [-14.236, 3.3, 14.371], [-11.71, 3.251, 16.148], [-11.746, 5.776, 16.095], [-14.053, 4.465, 16.12], [-16.38, 3.158, 16.203], [-14.108, 6.965, 16.036], [-16.333, 5.673, 16.202], [-18.601, 4.392, 16.091], [-20.813, 3.166, 16.306], [-18.568, 6.896, 16.182], [-20.854, 5.722, 16.194], [-23.055, 4.379, 15.926], [-25.373, 3.174, 16.144], [-23.054, 6.892, 16.19], [-25.384, 5.699, 16.216], [-27.637, 4.498, 16.303], [-29.874, 3.214, 16.036], [-27.633, 6.956, 16.157], [-29.851, 5.764, 16.232], [-9.466, 4.485, 16.099], [-9.522, 6.945, 16.333], [-10.319, 3.202, 18.213], [-10.327, 5.662, 18.198], [-12.586, 4.466, 18.152], [-14.828, 3.186, 18.18], [-12.587, 6.989, 18.122], [-14.803, 5.72, 18.146], [-17.121, 4.43, 18.184], [-19.329, 3.164, 18.233], [-17.093, 6.956, 18.209], [-19.358, 5.668, 18.173], [-21.667, 4.438, 18.185], [-23.894, 3.167, 18.134], [-21.622, 6.954, 18.229], [-23.876, 5.657, 18.156], [-26.126, 4.416, 18.227], [-28.454, 3.168, 18.16], [-26.147, 6.97, 18.19], [-28.411, 5.716, 18.248], [-30.68, 4.441, 18.178], [-30.654, 6.983, 18.218], [-8.834, 3.176, 20.217], [-8.834, 5.698, 20.217], [-11.097, 4.437, 20.217], [-13.361, 3.176, 20.217], [-11.097, 6.959, 20.217], [-13.361, 5.698, 20.217], [-15.624, 4.437, 20.217], [-17.888, 3.176, 20.217], [-15.624, 6.959, 20.217], [-17.888, 5.698, 20.217], [-20.151, 4.437, 20.217], [-22.414, 3.176, 20.217], [-20.151, 6.959, 20.217], [-22.414, 5.698, 20.217], [-24.678, 4.437, 20.217], [-26.941, 3.176, 20.217], [-24.678, 6.959, 20.217], [-26.941, 5.698, 20.217], [-29.205, 4.437, 20.217], [-29.205, 6.959, 20.217], [-11.852, 3.176, 22.273], [-11.852, 5.698, 22.273], [-14.115, 4.437, 22.273], [-16.379, 3.176, 22.273], [-14.115, 6.959, 22.273], [-16.379, 5.698, 22.273], [-18.642, 4.437, 22.273], [-20.906, 3.176, 22.273], [-18.642, 6.959, 22.273], [-20.906, 5.698, 22.273], [-23.169, 4.437, 22.273], [-25.432, 3.176, 22.273], [-23.169, 6.959, 22.273], [-25.432, 5.698, 22.273], [-27.696, 4.437, 22.273], [-29.959, 3.176, 22.273], [-27.696, 6.959, 22.273], [-29.959, 5.698, 22.273], [-9.588, 4.437, 22.273], [-9.588, 6.959, 22.273]]}, "structure_relaxed_by_DFT": {"cell_angstrom": [[0.0, 5.045, 0.0], [-22.634, 0.0, 0.0], [0.0, 0.0, 27.773]], "elements": ["O", "O", "Hf", "Hf", "Hf", "Hf", "O", "O", "O", "O", "O", "O", "O", "O", "O", "O", "O", "O", "Hf", "Hf", "Hf", "Hf", "O", "O", "O", "O", "Hf", "Hf", "Hf", "Hf", "O", "O", "O", "O", "O", "O", "O", "O", "O", "O", "O", "O", "Hf", "Hf", "Hf", "Hf", "O", "O", "O", "O", "Hf", "Hf", "Hf", "Hf", "O", "O", "O", "O", "O", "O", "O", "O", "O", "O", "O", "O", "Hf", "Hf", "Hf", "Hf", "O", "O", "O", "O", "Hf", "Hf", "Hf", "Hf", "O", "O", "O", "O", "O", "O", "O", "O", "O", "O", "O", "O", "Hf", "Hf", "Hf", "Hf", "O", "O", "Cu", "Cu", "Cu", "Cu", "Cu", "Cu", "Cu", "Cu", "Cu", "Cu", "Cu", "Cu", "Cu", "Cu", "Cu", "Cu", "Cu", "Cu", "Cu", "Cu", "Cu", "Cu", "Cu", "Cu", "Cu", "Cu", "Cu", "Cu", "Cu", "Cu", "Cu", "Cu", "Cu", "Cu", "Cu", "Cu", "Cu", "Cu", "Cu", "Cu", "Cu", "Cu", "Cu", "Cu", "Cu", "Cu", "Cu", "Cu", "Cu", "Cu", "Cu", "Cu", "Cu", "Cu", "Cu", "Cu", "Cu", "Cu", "Cu", "Cu", "Cu", "Cu", "Cu", "Cu", "Cu", "Cu", "Cu", "Cu", "Cu", "Cu", "Cu", "Cu", "Cu", "Cu", "Cu", "Cu", "Cu", "Cu", "Cu", "Cu"], "positions_angstrom": [[-1.118, 0.884, 5.508], [-12.435, 0.884, 5.508], [-11.105, 2.067, 6.302], [-22.422, 2.067, 6.302], [-5.376, 0.134, 6.146], [-16.693, 0.134, 6.146], [-6.917, 1.157, 5.5], [-18.234, 1.157, 5.5], [-3.79, 1.349, 6.277], [-15.107, 1.349, 6.277], [-3.675, 3.916, 6.505], [-14.992, 3.916, 6.505], [-9.489, 0.938, 6.467], [-20.806, 0.938, 6.467], [-9.478, 3.449, 6.583], [-20.796, 3.449, 6.583], [-6.132, 3.438, 6.861], [-17.449, 3.438, 6.861], [-7.842, 2.287, 6.874], [-19.159, 2.287, 6.874], [-2.191, 0.112, 7.008], [-13.508, 0.112, 7.008], [-0.951, 3.43, 7.223], [-12.268, 3.43, 7.223], [-5.636, 0.897, 7.959], [-16.953, 0.897, 7.959], [-4.301, 2.605, 7.928], [-15.618, 2.605, 7.928], [-9.731, 4.888, 8.193], [-21.048, 4.888, 8.193], [-0.27, 0.979, 8.012], [-11.587, 0.979, 8.012], [-8.145, 1.214, 8.583], [-19.462, 1.214, 8.583], [-8.065, 3.75, 8.79], [-19.382, 3.75, 8.79], [-2.804, 1.268, 8.686], [-14.121, 1.268, 8.686], [-2.764, 3.77, 8.994], [-14.081, 3.77, 8.994], [-10.512, 3.242, 9.258], [-21.829, 3.242, 9.258], [-1.077, 2.526, 9.221], [-12.394, 2.526, 9.221], [-6.578, 0.004, 9.523], [-17.895, 0.004, 9.523], [-5.469, 3.215, 9.529], [-16.786, 3.215, 9.529], [-9.982, 0.717, 10.232], [-21.293, 0.723, 10.237], [-8.829, 2.472, 10.286], [-20.142, 2.474, 10.284], [-2.963, 0.04, 10.563], [-14.271, 0.038, 10.571], [-4.851, 0.738, 10.536], [-16.162, 0.733, 10.538], [-1.303, 1.278, 10.832], [-12.621, 1.276, 10.839], [-1.208, 3.813, 11.08], [-12.538, 3.802, 11.094], [-7.312, 1.222, 11.028], [-18.628, 1.221, 11.03], [-7.226, 3.739, 11.219], [-18.534, 3.735, 11.227], [-3.737, 3.482, 11.755], [-15.045, 3.48, 11.806], [-5.58, 2.437, 11.574], [-16.9, 2.423, 11.583], [-11.028, 0.026, 11.874], [-22.349, 0.042, 11.876], [-9.719, 3.393, 11.882], [-21.025, 3.411, 11.881], [-3.075, 0.868, 12.595], [-14.393, 0.868, 12.607], [-1.871, 2.602, 12.679], [-13.184, 2.598, 12.72], [-7.478, 4.878, 12.868], [-18.806, 4.853, 12.89], [-9.242, 0.888, 12.902], [-20.554, 0.891, 12.929], [-5.856, 1.005, 13.148], [-17.167, 0.971, 13.141], [-5.856, 3.543, 13.314], [-17.168, 3.51, 13.334], [-0.367, 1.385, 13.247], [-11.696, 1.34, 13.265], [-0.292, 3.86, 13.555], [-11.615, 3.807, 13.546], [-8.41, 3.717, 14.315], [-19.707, 3.684, 14.335], [-10.038, 2.552, 13.756], [-21.355, 2.576, 13.741], [-4.288, 4.71, 13.654], [-15.608, 4.695, 13.648], [-2.929, 3.301, 14.214], [-14.224, 3.301, 14.343], [-11.711, 3.234, 16.153], [-11.747, 5.764, 16.108], [-14.037, 4.471, 16.102], [-16.378, 3.168, 16.202], [-14.091, 6.972, 16.042], [-16.315, 5.678, 16.192], [-18.593, 4.407, 16.091], [-20.814, 3.169, 16.29], [-18.555, 6.9, 16.185], [-20.844, 5.732, 16.187], [-23.063, 4.399, 16.002], [-25.375, 3.18, 16.13], [-23.049, 6.912, 16.191], [-25.38, 5.701, 16.199], [-27.635, 4.5, 16.287], [-29.882, 3.201, 16.029], [-27.637, 6.952, 16.142], [-29.85, 5.754, 16.233], [-9.477, 4.473, 16.096], [-9.515, 6.932, 16.32], [-10.314, 3.202, 18.189], [-10.335, 5.668, 18.186], [-12.593, 4.458, 18.132], [-14.834, 3.182, 18.155], [-12.6, 6.987, 18.119], [-14.812, 5.712, 18.134], [-17.124, 4.432, 18.169], [-19.335, 3.167, 18.199], [-17.097, 6.954, 18.186], [-19.368, 5.671, 18.159], [-21.66, 4.444, 18.17], [-23.904, 3.172, 18.13], [-21.628, 6.959, 18.21], [-23.89, 5.672, 18.145], [-26.133, 4.421, 18.204], [-28.455, 3.178, 18.138], [-26.159, 6.975, 18.168], [-28.419, 5.722, 18.228], [-30.686, 4.441, 18.155], [-30.66, 6.987, 18.197], [-8.856, 3.177, 20.18], [-8.856, 5.7, 20.18], [-11.119, 4.438, 20.18], [-13.383, 3.177, 20.18], [-11.119, 6.961, 20.18], [-13.383, 5.7, 20.18], [-15.646, 4.438, 20.18], [-17.91, 3.177, 20.18], [-15.646, 6.961, 20.18], [-17.91, 5.7, 20.18], [-20.173, 4.438, 20.18], [-22.436, 3.177, 20.18], [-20.173, 6.961, 20.18], [-22.436, 5.7, 20.18], [-24.7, 4.438, 20.18], [-26.963, 3.177, 20.18], [-24.7, 6.961, 20.18], [-26.963, 5.7, 20.18], [-29.226, 4.438, 20.18], [-29.226, 6.961, 20.18], [-11.874, 3.177, 22.236], [-11.874, 5.7, 22.236], [-14.137, 4.438, 22.236], [-16.4, 3.177, 22.236], [-14.137, 6.961, 22.236], [-16.4, 5.7, 22.236], [-18.664, 4.438, 22.236], [-20.927, 3.177, 22.236], [-18.664, 6.961, 22.236], [-20.927, 5.7, 22.236], [-23.191, 4.438, 22.236], [-25.454, 3.177, 22.236], [-23.191, 6.961, 22.236], [-25.454, 5.7, 22.236], [-27.718, 4.438, 22.236], [-29.981, 3.177, 22.236], [-27.718, 6.961, 22.236], [-29.981, 5.7, 22.236], [-9.61, 4.438, 22.236], [-9.61, 6.961, 22.236]]}, "run_times": ["search of a film's placings with PET-MAD (176 atoms): 107 s on 16 vCPUs (Intel Xeon).", "r²SCAN+rVV10 relaxation of a slab, 5 runs (80 to 176 atoms): 106 to 623 s each on 16 vCPUs (AMD EPYC).", "r²SCAN+rVV10 levels of a slab (176 atoms): 161 s on 16 vCPUs (AMD EPYC)."]}